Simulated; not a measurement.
{"formula": "Ba2ZnBiP", "space_group": "P2_1/m", "property": "large polarons", "method": {"name": "r²SCAN+rVV10, by Fröhlich's model and Feynman's solution of it, from the band masses, the Born charges and the vibrations at Γ, with the response to a field in r²SCAN", "program": "dft", "known_error": "In our tests on six simple semiconductors and halides, the electrons' coupling lay within 20% of the value that follows from measurements in five (listed by Devreese, arXiv:cond-mat/0004497) and was half of it in CuCl (whose measured phonon we took from memory), and holes, edges of d or f bands and compounds of Pb, Bi or Po weren't tested."}, "notes": ["Spin–orbit coupling is left out. Where an edge is made of the levels of Bi, other than s levels, it can change that carrier's mass severalfold, and the other values change with the mass.", "Masses are in electron masses, at the polar phonons' energy from each band edge, and α is the Fröhlich coupling. The model leaves out short-range forces, which can trap a carrier whatever its α.", "Here k is in the reciprocal vectors of the cell that is given.", "The remaining notes are on the crystal's structure and ground state.", "Without spin–orbit coupling, the gap in r²SCAN+rVV10 of a compound of Pb, Bi or Po can be far wider than the real one, as it is in PbTe and Bi₂Te₃.", "With spin–orbit coupling a gap in r²SCAN+rVV10 is usually too narrow, so it needn't be nearer the real one than the gap without."], "caution": "Some of these results are doubtful; see the notes after them.", "structure": {"cell": {"a": 7.794, "b": 4.65, "c": 9.96, "beta": 106.88}, "sites": [["Ba", "2e", 0.1984, 0.25, 0.3939], ["Ba", "2e", 0.2322, 0.25, 0.9691], ["Zn", "2e", 0.5236, 0.25, 0.7413], ["Bi", "2e", 0.6783, 0.25, 0.3029], ["P", "2e", 0.8261, 0.25, 0.8261]], "relaxed_in": "r²SCAN+rVV10", "starting_structure": "a calculated one from the Alexandria database"}, "values": {"electron_frohlich_coupling": null, "electron_polaron_binding_meV": null, "electron_polaron_mass_m_e": null, "hole_frohlich_coupling": 0.687, "hole_polaron_binding_meV": 12, "hole_polaron_mass_m_e": 0.19, "mean_longitudinal_polar_phonon_meV": 18}, "ground_state": {"method": "r²SCAN+rVV10", "program": "dft", "energy_above_hull_meV_per_atom": 5, "magnetic_order": "none"}, "notes_on_the_results": {"notes": ["ε∞ is 10.44 and ε₀ is 19.1, and 1/ε∞ − 1/ε₀, as a mean over directions, is 0.0450. The longitudinal polar modes that screen most lie between 9 and 43 meV. One mean stands for them only roughly.", "Electrons, at a point near k = (0.3, 0.46, −0.18): the conductivity mass is 0.56, and α uses ⟨√m⟩² = 0.62. Summed over the polar modes, α is 1.01, and with a mean phonon of 18 meV the length √(ħ/2mω) is 18.2 Å. The polaron is bound by 18.9 meV, and its mass is 0.69. With the band's anisotropy, the coupling is taken to add to the polaron's mass as α = 1.12 would in a round band. By direction and band, the masses run from about 0.32 to 1.3 or more, so one mass stands for them only roughly. None of these numbers for the electrons counts as a value, since in r²SCAN+rVV10 another valley at Γ, or a flat stretch of the band, lies within 0.05 eV of their edge, and the model leaves that out.", "Holes, at Γ: the conductivity mass is 0.16, and α uses ⟨√m⟩² = 0.25. Summed over the polar modes, α is 0.69, and with a mean phonon of 18 meV the length √(ħ/2mω) is 29.3 Å. The polaron is bound by 12.5 meV, and its mass is 0.19. With the band's anisotropy, the coupling is taken to add to the polaron's mass as α = 0.95 would in a round band. By direction and band, the masses run from about 0.060 to 1.2 or more, so one mass stands for them only roughly.", "With so narrow a calculated gap, ε∞ and a light band's mass can be far off, and the polarons' values with them."]}, "run_times": {"this_property": ["r²SCAN+rVV10 finite-difference Γ-point phonons with their ground state (10 atoms, 120 k-points): 1.8 min on 16 vCPUs (AMD EPYC).", "r²SCAN DFPT permittivity and Born charges with their ground state (10 atoms, 120 k-points, further k-points of its own for the field's response): 2.6 min on 16 vCPUs (AMD EPYC).", "r²SCAN+rVV10 single point with band energies, 2 runs (10 atoms, 72 k-points): 11 s (bands at 105 k-points) and 38 s (bands at 392 k-points) on 16 vCPUs (AMD EPYC).", "r²SCAN+rVV10 single point with band energies, 2 runs (10 atoms, 72 k-points, bands at 5 k-points): 16 s each on 4 vCPUs (AMD EPYC).", "Together these used 86 vCPU-minutes."]}}